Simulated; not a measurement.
{"property": "binding of a point defect to a dislocation", "host": "AlSb", "host_structure": "zinc-blende", "dislocation": "90° Shockley partial", "burgers_vector": "1/6⟨112⟩, 2.52 Å long", "line": "⟨110⟩", "glide_plane": "{111}", "core": "Al core", "form": "glide set, with the double-period reconstruction", "defect": "C in place of Al", "series": ["Substitutes for Al, and its vacancy, at the 90° Shockley partial (Al core; double period) in AlSb, by defect", "C in place of Al at the dislocations of AlSb, by dislocation"], "definition": "The defect's energy in the perfect crystal less that at its best place found at the core, each over the same cell without it, so that a positive value means attraction. The defect is defined by the atoms added and removed, and may take any shape. The main value has the Fermi level at the middle of each method's own gap, and on each side the charge that HSE06 makes stable there, among those found. The cores' own bands keep their filling. The guest has left its site and is bonded to Al, as when it changes places with a neighbour, both at the core and in the perfect crystal. No start had the guest and that neighbour far apart, which may be lower still.", "cell": "A periodic cell of 576 atoms, 17.5 Å long along the line, has two straight dislocations of opposite sign, joined by a ribbon of intrinsic stacking fault. Each lies 21 Å from the nearest other, and the cell was strained to cancel its mean stress, except along the line. The two cores are chemically unlike, and can carry opposite charges, which shifts each one's electrostatic potential. One dislocation takes the defect.", "method": "Plane-wave PAW DFT in our DFT code, at 0 K, with no vibrations or spin–orbit coupling. Every run has a cutoff of 330 eV (the middle of its fade, and below the program's default for many elements), with our DFT code's larger frozen core for Sb, and Gaussian smearing of 0.01 eV. r²SCAN relaxed the structures, at its own lattice. The values in HSE06 and a dielectric-dependent r²SCAN hybrid (9.7% exact exchange, which is 1/ε∞ in r²SCAN) are single points on those. Each supercell's energy follows our DFT code's search for lower electronic states, magnetic ones included. The reference is a perfect supercell of 576 atoms with the same length along the line. Forces are under 0.02 eV/Å, at the k-point (¼, ¼, ¼). Charged cells have Kumagai and Oba's correction, with r²SCAN's static permittivity (a mean of 11.6), and the two cells are aligned by the potential at the atoms farthest from the cores. A charge counts only where our own test finds its carriers bound to the defect, and not spread through the cell or along a core. A carrier that only a hybrid's own relaxation would trap is missed.", "search": "At the core the learned potential PET-MAD made 64 relaxations, from unlike sites and from random leaps. At each charge of the main search another learned potential relaxed 44 starts. DFT relaxed 38 structures: the lowest of those and some sites picked for their strain or bonding, and at other charges its own lowest and some with a bond opened, and some in which the guest had changed places with a neighbour, on selected bonds only. The perfect crystal was searched likewise, with 22 in DFT, some from such a change of places.", "known_errors": "This kind of calculation missed its small check against measurements. In Si, r²SCAN binds neutral O 44% and neutral B 90% more strongly than measured, and neutral Au 53% more weakly, though measurements average over sites. A weaker check of sites, mostly against images of nitride alloys, passed with 9 of 10: in eight cases in GaN, AlN and diamond (four from one experiment) r²SCAN puts the solute on the observed side of the core, as its size alone would, and in GaN it picks the dislocation that gathers more Al, but not the one that gathers more Mg. Binding energies in other hosts, and the charge levels, are unchecked. In 15 repeats, a cell with 1.8 times the atoms changed r²SCAN's binding by 0.025 eV (3%) on average, and by up to 0.08 eV (20%) for a charged dopant in GaAs. In 5, a longer line changed it by 0.016 eV (1%) on average. In 29 random cases, two searches from different seeds, one twice as wide and neither with exchanges of atoms, gave main values within 0.05 eV in 25. For a vacancy and an interstitial in SiC they differed by 0.6 and 0.7 eV (19 and 66%). In 6 cases the energy at some charge differed by over 0.1 eV, so the other charges and the levels are less sure. On 67 bindings in 14 semiconductors, r²SCAN in VASP differed by 0.024 eV (2%) on average, and at most by 0.18 eV (43%), for Cu in InP. That leaves out five in which VASP ended in another spin state, and those in which it gave no value. In 58 tests of r²SCAN, PBEsol and RPBE on small cells, these settings gave forces within 0.5% of those at 600 eV with the default cores.", "doubts": ["A charged defect's binding here includes the electrostatic potential of a charged line, which depends on the distance to the other core, and in a real crystal on its screening."], "charge": {"at_the_core": 1, "in_the_perfect_crystal": 0}, "binding_energy_eV": {"r²SCAN": 1.54, "HSE06": 1.68, "dielectric-dependent r²SCAN hybrid": 1.64}, "agreement": "All find attraction. They span 0.14 eV, or 9% of their mean size.", "by_charge": {"+3": {"r²SCAN at the core": "3 Al + 1 Sb at 2.04–2.24 Å, 0.0 μB, but not stable while the clean core is neutral, so the core itself may hold these carriers", "r²SCAN in the perfect crystal": "not calculated"}, "+2": {"r²SCAN at the core": "3 Al + 1 Sb at 2.04–2.25 Å, 1.0 μB, but not stable while the clean core is neutral, so the core itself may hold these carriers", "r²SCAN in the perfect crystal": "not calculated"}, "+1": {"r²SCAN at the core": "3 Al + 1 Sb at 2.04–2.25 Å, 0.0 μB", "r²SCAN in the perfect crystal": "3 Al + 1 Sb at 2.09–2.26 Å, 0.0 μB", "binding_eV": {"r²SCAN": 1.99, "HSE06": 2.01}}, "0": {"r²SCAN at the core": "3 Al at 1.97–1.99 Å, 1.0 μB", "r²SCAN in the perfect crystal": "3 Al + 1 Sb at 2.04–2.38 Å, 1.0 μB", "binding_eV": {"r²SCAN": 0.92, "HSE06": 0.93}}, "−1": {"r²SCAN at the core": "leaves electrons in a band", "r²SCAN in the perfect crystal": "3 Al + 1 Sb at 2.00–2.41 Å, 0.0 μB"}, "−2": {"r²SCAN at the core": "not calculated", "r²SCAN in the perfect crystal": "3 Al + 1 Sb at 1.97–2.35 Å, 1.0 μB"}, "−3": {"r²SCAN at the core": "not calculated", "r²SCAN in the perfect crystal": "3 Al + 1 Sb at 1.95–2.38 Å, 0.0 μB, and metastable, as freeing carriers to a band gains 0.13 eV"}}, "charge_levels": {"about": "Transitions between the charges that count, in eV above the perfect crystal's valence edge, so with no shallow, hydrogen-like ones. HSE06 has only the charges that r²SCAN makes stable, or nearly so, in or near its gap, at the core or in the crystal. The core's are given only within the window in which the clean core stays neutral, as judged by the clean array's bands and by opening a bond to trap two carriers.", "r²SCAN": {"crystal's_gap": 1.52, "in_the_perfect_crystal": {"+1/0": 0.31, "0/−1": 0.71, "−1/−2": 1.45}, "window": [0.31, 0.85], "at_the_core": "none found", "binding_eV_with_the_Fermi_level_at_the_window's_ends": [1.99, 1.31]}, "HSE06": {"crystal's_gap": 1.79, "in_the_perfect_crystal": {"+1/0": 0.56, "0/−1": 0.91, "−1/−2": 1.68}, "window": [0.37, 1.15], "at_the_core": "none found", "binding_eV_with_the_Fermi_level_at_the_window's_ends": [2.01, 1.19]}}, "by_place": {"about": "r²SCAN's binding at each unlike place that it relaxed, with the charge +1 there and in the perfect crystal. In the crystal the guest has changed places with a neighbour, so a place where it has kept its site is omitted, unless that is the best. Where the guest has left its site, x and y are its own, and the volume is that site's.", "columns": ["x from the core's middle (Å)", "y", "the clean site's volume (% over the crystal's)", "nearest atoms", "binding (eV)"], "rows": [[-3.7, 3.0, 0.2, "3 Al + 1 Sb at 2.04–2.25 Å", 1.99], [3.6, 3.0, 1.4, "3 Al + 1 Sb at 2.03–2.24 Å", 1.98], [-0.1, 3.0, -2.8, "3 Al + 1 Sb at 2.04–2.27 Å", 1.81], [4.5, -0.8, 1.4, "3 Al + 1 Sb at 2.04–2.24 Å", 1.73], [4.6, -0.8, 1.4, "3 Al + 1 Sb at 2.04–2.25 Å", 1.29], [-4.6, -0.8, 0.2, "3 Al + 1 Sb at 2.04–2.25 Å", 1.29], [-0.9, -0.7, -2.8, "3 Al + 1 Sb at 2.05–2.31 Å", 1.23], [0.9, -0.7, -2.8, "3 Al + 1 Sb at 2.06–2.23 Å", 1.16]]}, "structures_in_r²SCAN": {"about": "Of the main states. Atoms are given in Å from the guest, with z along the line, and at the core y normal to {111}. The crystal's nearest neighbours are 2.68 Å apart. A Löwdin charge depends on its basis, and suits only a comparison of the two places.", "clean_core": {"period_ang": 8.74, "in_8.74_ang_of_line": {"rings_of_3_4_5_or_7_atoms": {"5": 4, "7": 8}, "atoms_without_their_four_usual_neighbours": {"Al bonded to 1 Al and 3 Sb": 4}}, "shortest_and_longest_bonds_ang": {"Al–Sb": [2.62, 2.8], "Al–Al": [2.6, 2.6]}, "least_and_greatest_bond_angle_deg": [91, 136]}, "at_the_core": {"ang_from_the_core's_middle": 4.8, "side": "the extra half-plane's (compressed)", "clean_site's_Voronoi_volume_percent_over_the_crystal's": 0.2, "clean_site's_neighbours": {"Al": 1, "Sb": 3}, "electron's_potential_energy_at_the_clean_site_over_the_far_atoms'_eV": 0.83, "nearest_atoms": "3 Al + 1 Sb at 2.04–2.25 Å", "ang_off_its_site": 2.75, "host_atoms_that_moved_over_0.3_bonds": 1, "Lowdin_charge_e": -0.94, "moment_added_to_the_cell_muB": 0.0, "charge_correction_eV": 0.06, "shape": "The guest has left its site and is bonded to Al, as when it changes places with a neighbour. The clean site is the one that it has left.", "atoms": ["C 0.00 0.00 0.00", "Al -0.97 0.59 1.70", "Al 1.92 0.68 -0.10", "Al -0.96 0.55 -1.72", "Sb 0.48 -2.19 0.19", "Sb 3.48 -0.01 1.99", "Sb 2.33 3.35 -0.09", "Sb -1.28 3.27 2.10", "Sb -1.28 3.24 -2.15", "Sb -3.55 -0.16 2.09", "Sb -3.55 -0.17 -2.11", "Sb 3.49 -0.17 -2.22", "Sb -0.04 -0.18 4.18", "Sb -0.03 -0.19 -4.22", "Sb -0.71 -3.67 -2.06", "Al 3.09 -2.57 1.52", "Sb -0.94 -3.70 2.22"]}, "in_the_perfect_crystal": {"nearest_atoms": "3 Al + 1 Sb at 2.04–2.38 Å", "ang_off_its_site": 2.95, "host_atoms_that_moved_over_0.3_bonds": 1, "Lowdin_charge_e": -0.93, "moment_added_to_the_cell_muB": 1.0, "guest's_Hirshfeld_moment_muB": 0.2, "relaxation_volume_from_the_cell's_pressure_ang3": -33.1, "shape": "The guest has left its site and is bonded to Al, as when it changes places with a neighbour.", "atoms": ["C 0.00 0.00 0.00", "Al 1.97 0.54 0.00", "Al -0.98 0.54 -1.71", "Al -0.98 0.54 1.71", "Sb 0.00 -2.38 0.00", "Sb -1.22 3.22 -2.13", "Sb -1.22 3.22 2.13", "Sb 2.46 3.22 0.00", "Sb -3.61 -0.24 -2.11", "Sb 3.63 -0.24 -2.08", "Sb 3.63 -0.24 2.08", "Sb -3.61 -0.24 2.11", "Sb -0.02 -0.23 -4.20", "Sb -0.02 -0.23 4.20", "Sb 1.29 -3.83 -2.24", "Sb 1.29 -3.83 2.25", "Sb -2.59 -3.83 0.00"]}}, "run_times": ["r²SCAN relaxation of the host alone in the dipole's cell, with a search for lower electronic states, in our DFT code (576 atoms): 659 s on 32 vCPUs (AMD EPYC).", "a search of a defect's sites and shapes, with the learned potential PET-MAD, 2 runs (576 atoms): 169 to 290 s each on 16 vCPUs (AMD EPYC, AMD EPYC 9755).", "r²SCAN relaxation of the defect in the dipole's cell, with a search for lower electronic states, in our DFT code, 38 runs (576 atoms): 35 to 303 s each on one H100.", "relaxations with a learned potential, and not DFT, 10 runs (576 atoms): 2 to 7 s each on one shared H100.", "r²SCAN relaxation of the host after the guest has left, in the dipole's cell, with a search for lower electronic states, in our DFT code, 4 runs (576 atoms): 38 to 47 s each on one H100.", "HSE06 single point of the defect in the dipole's cell, with a search for lower electronic states, in our DFT code, 4 runs (576 atoms): 67 to 69 s each on one H100.", "HSE06 single point of the host alone in the dipole's cell, with a search for lower electronic states, in our DFT code (576 atoms): 63 s on one H100.", "r²SCAN relaxation of carriers that the clean core traps, in the dipole's cell, with a search for lower electronic states, in our DFT code, 2 runs (576 atoms): 35 to 84 s each on one H100.", "HSE06 single point of carriers that the clean core traps, in the dipole's cell, with a search for lower electronic states, in our DFT code (576 atoms): 69 s on one H100.", "dielectric-dependent r²SCAN hybrid single point of the defect in the dipole's cell, with a search for lower electronic states, in our DFT code (576 atoms): 92 s on one H100.", "dielectric-dependent r²SCAN hybrid single point of the host alone in the dipole's cell, with a search for lower electronic states, in our DFT code (576 atoms): 90 s on one H100.", "r²SCAN relaxation of the host alone in the perfect supercell, with a search for lower electronic states, in our DFT code (576 atoms): 31 s on one H100.", "r²SCAN relaxation of the defect in the perfect supercell, with a search for lower electronic states, in our DFT code, 22 runs (576 atoms): 34 to 159 s each on one H100.", "HSE06 single point of the defect in the perfect supercell, with a search for lower electronic states, in our DFT code, 5 runs (576 atoms): 66 to 85 s each on one H100.", "HSE06 single point of the host alone in the perfect supercell, with a search for lower electronic states, in our DFT code (576 atoms): 67 s on one H100.", "dielectric-dependent r²SCAN hybrid single point of the defect in the perfect supercell, with a search for lower electronic states, in our DFT code (576 atoms): 100 s on one H100.", "dielectric-dependent r²SCAN hybrid single point of the host alone in the perfect supercell, with a search for lower electronic states, in our DFT code (576 atoms): 93 s on one H100."]}